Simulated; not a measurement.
{"formula": "La2MgMoO6", "space_group": "P-1", "property": "a calculation that gave no result", "of": {"calculation": "magnetocrystalline anisotropy", "settings": {"functional": "r2SCAN", "self-consistent": false}}, "method": {"name": "magnetocrystalline anisotropy, for the crystal as relaxed in r²SCAN+U (U = 2.7 eV on Mo)", "program": "dft"}, "notes": ["The remaining notes are on the crystal's structure and ground state.", "The gap in r²SCAN+U may be too narrow, but a U on Mo or W can also open a gap in a crystal that is really a metal.", "r²SCAN+U can choose the wrong magnetic order, or give one to a crystal that really has none."], "caution": "The crystal's structure or ground state is in some doubt; see the notes after the results.", "structure": {"cell": {"a": 5.607, "b": 5.604, "c": 5.598, "alpha": 90.17, "beta": 118.8, "gamma": 119.79}, "sites": [["La", "2i", 0.4898, 0.7377, 0.2357], ["Mg", "1a", 0, 0, 0], ["Mo", "1g", 0, 0.5, 0.5], ["O", "2i", 0.0138, 0.6993, 0.8088], ["O", "2i", 0.0888, 0.8392, 0.3488], ["O", "2i", 0.4966, 0.3063, 0.1987]], "relaxed_in": "r²SCAN+U (U = 2.7 eV on Mo)", "starting_structure": "a calculated one from the Alexandria database"}, "ground_state": {"method": "r²SCAN+U", "program": "dft", "energy_above_hull_meV_per_atom": 0, "magnetic_order": "antiferromagnetic"}, "notes_on_the_results": {"notes": ["The anisotropy is not settled, since second variation couldn't be solved, and self-consistent runs alone aren't made for an order of so low a symmetry. The finest k-mesh has 60 points, with a smearing of 0.05 eV.", "The remaining notes are on the crystal's structure and ground state.", "Learned potentials relaxed some other structures of this formula and put them higher, and DFT didn't calculate them, so one may still be lower."]}, "run_times": {"this_calculation": ["r²SCAN single point with force-theorem magnetic anisotropy, stopped by an error (20 atoms, 32 k-points, spin-polarised): 36 s on 16 vCPUs (AMD EPYC).", "r²SCAN single point, 2 runs (20 atoms, spin-polarised): 25 s (60 k-points) and 28 s (32 k-points) on 16 vCPUs (AMD EPYC).", "pymatgen, Ewald sums of magnetic dipoles: 1 s on 4 vCPUs (AMD EPYC).", "Together these used 24 vCPU-minutes."]}}